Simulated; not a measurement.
{"formula": "Y3ZrAg2", "space_group": "P4/mmm", "property": "plasma frequency and Fermi velocity", "method": {"name": "r²SCAN", "program": "The DFT code and BoltzTraP2 26.3.1", "known_error": "In our tests on 28 metals, its plasma frequencies missed the measured ones by 13% in the median and were mostly too high, most of all in the magnets Fe and FeSn, at 1.7 and 2.6 times the measured."}, "notes": ["BoltzTraP2 interpolated the bands from 3024 irreducible k-points. The sums over the Fermi surface are at 300 K, without spin–orbit coupling. The plasma frequency is Drude's, unscreened. All electrons are taken to have one mean free path λ, which isn't calculated. Correlations that make electrons heavier are left out.", "These are the figures of the magnetic order that is given, and can change much with that order.", "The remaining notes are on the crystal's structure and ground state.", "r²SCAN can give a metal moments that are too large, or that the real one lacks, and can choose the wrong order."], "values": {"plasma_frequency_eV": 3.09, "rms_fermi_velocity_1e5_m_per_s": 3.4, "resistivity_times_mean_free_path_1e-16_ohm_m2": 18.8, "lowest_plasma_frequency_eV": 2.77, "highest_plasma_frequency_eV": 3.23, "resistivity_times_mean_free_path_along_best_axis_1e-16_ohm_m2": 17.6, "resistivity_times_mean_free_path_along_worst_axis_1e-16_ohm_m2": 21.9}, "structure": {"cell": {"a": 3.561, "c": 11.927}, "sites": [["Y", "1a", 0, 0, 0], ["Y", "2g", 0, 0, 0.3116], ["Zr", "1d", 0.5, 0.5, 0.5], ["Ag", "2h", 0.5, 0.5, 0.156]], "relaxed_in": "r²SCAN", "starting_structure": "a calculated one from the Alexandria database"}, "ground_state": {"method": "r²SCAN", "program": "dft", "energy_above_hull_meV_per_atom": 61, "magnetic_order": "antiferromagnetic"}, "notes_on_the_results": {"notes": ["The plasma frequency is 3.23 eV in the ab plane and 2.77 along c, with a root mean square of 3.09. On their own k-mesh, these sums have 0.79 states per eV and atom at the Fermi level.", "The resistivity times λ is 17.6 × 10⁻¹⁶ Ω m² in the ab plane and 21.9 along c, with a harmonic mean of 18.8."]}, "run_times": {"this_property": ["r²SCAN single point with band energies, 15 runs (12 atoms, 294 k-points, spin-polarised): from 23 s (bands at 40 k-points) to 79 s (bands at 320 k-points) on 16 vCPUs (AMD EPYC), summing to 14 min.", "BoltzTraP2, band interpolation and Boltzmann transport, 6 runs (12 atoms): from 4 s (20 bands, 40 irreducible k-points) to 82 s (20 bands, 3,024 irreducible k-points) on 4 vCPUs (AMD EPYC), summing to 1.9 min.", "Together these used 3.9 vCPU-hours."]}}